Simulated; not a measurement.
{"formula": "Si2Se", "space_group": "Cmcm", "property": "plasma frequency and Fermi velocity", "method": {"name": "r²SCAN+rVV10", "program": "The DFT code and BoltzTraP2 26.3.1", "known_error": "In our tests on 28 metals, its plasma frequencies missed the measured ones by 13% in the median and were mostly too high, most of all in the magnets Fe and FeSn, at 1.7 and 2.6 times the measured."}, "caution": "Some of these results are doubtful; see the notes after them.", "values": {"plasma_frequency_eV": null, "rms_fermi_velocity_1e5_m_per_s": null, "resistivity_times_mean_free_path_1e-16_ohm_m2": null}, "structure": {"cell": {"a": 3.909, "b": 19.45, "c": 3.606}, "sites": [["Si", "4c", 0, 0.0371, 0.25], ["Si", "4c", 0, 0.6048, 0.25], ["Se", "4c", 0, 0.3201, 0.25]], "relaxed_in": "r²SCAN+rVV10", "starting_structure": "a calculated one from the Alexandria database"}, "ground_state": {"method": "r²SCAN+rVV10", "program": "dft", "energy_above_hull_meV_per_atom": 53, "magnetic_order": "none"}, "notes_on_the_results": {"notes": ["BoltzTraP2 interpolated the bands from 660 irreducible k-points. The sums over the Fermi surface are at 300 K, without spin–orbit coupling. The plasma frequency is Drude's, unscreened. All electrons are taken to have one mean free path λ, which isn't calculated. Correlations that make electrons heavier are left out. The figures below failed a check, so they are only a guide, and aren't given as values.", "The plasma frequency is 0.34 eV along a, 0.14 along c and 0.13 along b, with a root mean square of 0.22. The root-mean-square velocity is 2.23 × 10⁵ m/s. On their own k-mesh, these sums have 0.009 states per eV and atom at the Fermi level.", "The resistivity times λ is 1100 × 10⁻¹⁶ Ω m² along a, 4700 along c and 6200 along b, with a harmonic mean of 2400. A product of over 999 isn't given as a value, since it is only rough, and the k-mesh's noise can make it far too low.", "With under 0.02 states per eV and atom at the Fermi level the sums are unsure, since the k-meshes may miss or misjudge such small pockets of carriers. The valence and conduction bands overlap by next to nothing, if at all, so the number of carriers depends strongly on the temperature.", "A plasma frequency under 0.2 eV may be mostly the k-mesh's noise.", "The remaining notes are on the crystal's structure and ground state.", "The ground state's bands, in r²SCAN+rVV10, touch or overlap only slightly, and that functional can close a real gap."]}, "run_times": {"this_property": ["r²SCAN+rVV10 single point with band energies (6 atoms, 320 k-points, bands at 102 k-points): 13 s on 4 vCPUs (AMD EPYC).", "r²SCAN+rVV10 single point with band energies, 4 runs (6 atoms, 320 k-points): from 6 s (bands at 320 k-points) to 8 s (bands at 660 k-points) on 16 vCPUs (AMD EPYC), summing to 27 s.", "BoltzTraP2, band interpolation and Boltzmann transport, 3 runs (6 atoms, 2 bands): from 2 s (102 irreducible k-points) to 3 s (660 irreducible k-points) on 4 vCPUs (Intel Xeon), summing to 7 s.", "Together these used 8.5 vCPU-minutes."]}}